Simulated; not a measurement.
{"formula": "TbHg", "space_group": "Pm-3m", "property": "pair of antisites", "of": {"defect": "Hg and Tb on each other's sites", "charge": 0}, "method": {"name": "r²SCAN supercell, relaxed in a fixed cell", "program": "our DFT code", "known_error": "It wasn't checked against measurement; in our tests larger cells changed it by up to 0.52 eV, and may change it by more where the two atoms aren't neighbours or leave their sites."}, "notes": ["Two nearby atoms of unlike elements, from among Hg and Tb, were exchanged in a supercell of 54 atoms that repeats every 11.1 Å, and all atoms were relaxed in the fixed cell.", "The values leave out spin–orbit coupling.", "The remaining notes are on the crystal's structure and ground state.", "Tb is calculated as trivalent, with its 4f electrons held in the core, so their moment and levels are left out. Its PAW file is pslibrary's, regenerated with an added f projector that was set by agreement with VASP.", "The ground state's values with spin–orbit coupling are our DFT code's without it, plus the changes that VASP finds in r²SCAN, since our DFT code can't add it with our PAW files that hold 4f electrons in the core."], "caution": "Some of these results are doubtful; see the notes after them.", "structure": {"cell": {"a": 3.707}, "sites": [["Tb", "1a", 0, 0, 0], ["Hg", "1b", 0.5, 0.5, 0.5]], "relaxed_in": "r²SCAN", "starting_structure": "a measured one from the Crystallography Open Database"}, "values": {"energy_to_exchange_two_nearby_atoms_eV": 1.94}, "ground_state": {"method": "r²SCAN", "program": "our DFT code", "energy_above_hull_meV_per_atom": 0, "magnetic_order_without_4f_moments": "none"}, "notes_on_the_results": {"notes": ["The pair is Hg–Tb (3.21 Å), whose exchange takes 1.94 eV.", "The mean distance to the atoms that were nearest to each site goes from 3.21 to 3.41 Å with Tb on Hg's site (1 Hg and 7 Tb, which end at 3.03 to 3.84 Å) and from 3.21 to 3.23 Å with Hg on Tb's site (1 Tb and 7 Hg, which end at 3.01 to 3.36 Å). Those atoms are each site's nearest before the swap, and needn't be so afterwards. The distances that shorten by 0.4 Å or more, to under 3.6 Å, are 6 Hg–Tb from 3.71 to 3.21 Å. One Tb atom moves by 0.6 Å.", "One Hg lies 6.1 Å away, about as far as the supercell reaches, yet its bond to one Tb, which is 5.2 Å from the defect, goes from 3.21 to 3.36 Å. So the distortion may be that of the defect and its copies together, and a lone one's may differ. A learned potential (PET-OMat) gave DFT its first guess, and found no other low minimum by pushing the atoms around this pair, leaving aside any in which it goes back."]}, "run_times": {"this_property": ["The learned potential PET-OMat, relaxations of a supercell with an antisite pair (54 atoms, 1 defect position): 20 s on 16 vCPUs (AMD EPYC).", "Our DFT code, r²SCAN relaxation in a fixed cell, 2 runs (54 atoms, 3×3×3 k-mesh): 44 s (3 steps) and 65 s (5 steps) on 16 vCPUs (AMD EPYC).", "Our DFT code, r²SCAN single point, 2 runs (2 atoms): 4 s (9×9×9 k-mesh) and 6 s (2,916 k-points) on 4 vCPUs (AMD EPYC).", "Our DFT code, r²SCAN single point (54 atoms, 108 k-points): 2.1 min on 16 vCPUs (AMD EPYC).", "Together these used 69 vCPU-minutes.", "Its runs, timed or not, include those on the perfect crystal."]}}